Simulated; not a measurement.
{"formula": "Ba6Y2Fe4O15", "space_group": "P2/c", "property": "electronic permittivity and Born charges", "method": {"name": "HSE06 perturbation theory, with the ions held, on the structure from r²SCAN+U (U = 2.5 eV on Fe), in its magnetic order", "program": "dft", "known_error": "In our tests of HSE06 on 15 magnetic insulators, beside four in which it gave no value or didn't finish, the electronic permittivity was typically 6% from the measured one, and no crystal's mean error was much over 10%, except in two compounds of Eu, whose values were 20 and 51% too high."}, "notes": ["The indices and the reflectance, at normal incidence, hold well below the gap and above the vibrations, and the polarisability is by Clausius and Mossotti's relation. A single permittivity is a mean over directions, and the single index and the reflectance follow from the mean electronic permittivity. The principal indices are listed lowest first, and the birefringence is their spread.", "Tensors have x along a and y in the plane of a and b, and a Born tensor is that of the atom at its site's listed position, with a row for each direction of the field. An element's sites are numbered in the structure's order.", "The structure's stability wasn't tested in HSE06.", "The remaining notes are on the crystal's structure and ground state.", "In our tests on oxides, the gap in r²SCAN with a U missed measured ones by 0.5 eV on average, and was about as often too wide as too narrow.", "r²SCAN+U can choose the wrong magnetic order, or give one to a crystal that really has none."], "structure": {"cell": {"a": 8.047, "b": 5.989, "c": 18.468, "beta": 91.18}, "sites": [["Ba", "2e", 0, 0.2137, 0.25], ["Ba", "2f", 0.5, 0.1651, 0.25], ["Ba", "4g", 0.0252, 0.2512, 0.5892], ["Ba", "4g", 0.4982, 0.2539, 0.5773], ["Y", "4g", 0.2461, 0.2473, 0.409], ["Fe", "4g", 0.2301, 0.2797, 0.7653], ["Fe", "4g", 0.2452, 0.2453, 0.0601], ["O", "2e", 0, 0.7048, 0.25], ["O", "4g", 0.0417, 0.2678, 0.1094], ["O", "4g", 0.2309, 0.4809, 0.991], ["O", "4g", 0.2326, 0.016, 0.5033], ["O", "4g", 0.2519, 0.0607, 0.8391], ["O", "4g", 0.2744, 0.4391, 0.3049], ["O", "4g", 0.3067, 0.1616, 0.6802], ["O", "4g", 0.4715, 0.2584, 0.0891]], "relaxed_in": "r²SCAN+U (U = 2.5 eV on Fe)", "starting_structure": "a calculated one from the Materials Project"}, "values": {"electronic_permittivity": 3.88, "refractive_index": 1.97, "principal_refractive_indices": [1.954, 1.959, 1.992], "birefringence": 0.038, "reflectance_below_the_gap": 0.106, "electronic_polarisability_Å3_per_formula_unit": 52.0, "electronic_permittivity_tensor": [[3.95, 0, -0.05], [0, 3.84, 0], [-0.05, 0, 3.84]], "born_charges_e": [{"site": "Ba1", "mean": 2.71, "tensor": [[2.27, 0, 0], [0, 2.75, 0], [0.22, 0, 3.1]]}, {"site": "Ba2", "mean": 2.73, "tensor": [[2.89, 0, -0.2], [0, 2.73, 0], [-0.3, 0, 2.58]]}, {"site": "Ba3", "mean": 2.64, "tensor": [[2.62, -0.07, -0.05], [-0.07, 2.59, -0.07], [0.02, -0.1, 2.71]]}, {"site": "Ba4", "mean": 2.73, "tensor": [[2.86, 0.12, -0.25], [0.07, 2.53, -0.17], [-0.27, -0.28, 2.79]]}, {"site": "Y", "mean": 4.29, "tensor": [[4.21, 0.01, 0.25], [0.02, 4.28, -0.16], [-0.11, 0.23, 4.37]]}, {"site": "Fe1", "mean": 2.71, "tensor": [[2.41, -0.25, -0.08], [-0.09, 2.84, 0.3], [-0.01, 0.4, 2.89]]}, {"site": "Fe2", "mean": 2.84, "tensor": [[3.43, -0.02, -0.19], [-0.07, 2.75, -0.12], [-0.16, -0.17, 2.34]]}, {"site": "O1", "mean": -2.06, "tensor": [[-3.1, 0, -0.26], [0, -1.52, 0], [-0.41, 0, -1.55]]}, {"site": "O2", "mean": -2.43, "tensor": [[-3.16, 0.03, 0.61], [0.11, -1.86, 0], [0.67, 0.08, -2.27]]}, {"site": "O3", "mean": -2.41, "tensor": [[-1.87, 0.04, -0.03], [0, -2.87, 0.88], [0.04, 0.64, -2.5]]}, {"site": "O4", "mean": -2.4, "tensor": [[-1.79, 0.08, 0.06], [0.04, -2.91, 0.78], [0.08, 0.54, -2.49]]}, {"site": "O5", "mean": -2.45, "tensor": [[-1.98, 0.2, -0.27], [0.01, -2.7, 0.68], [-0.04, 0.88, -2.66]]}, {"site": "O6", "mean": -2.45, "tensor": [[-1.92, 0.4, -0.18], [0.19, -3.1, 0.73], [-0.04, 0.67, -2.34]]}, {"site": "O7", "mean": -2.31, "tensor": [[-2.24, 0.36, 0.73], [0.27, -1.66, -0.16], [0.54, -0.19, -3.05]]}, {"site": "O8", "mean": -2.44, "tensor": [[-3.6, -0.04, -0.37], [-0.1, -1.86, 0.04], [-0.47, 0.1, -1.85]]}]}, "ground_state": {"method": "r²SCAN+U", "program": "dft", "energy_above_hull_meV_per_atom": 0, "magnetic_order": "antiferromagnetic"}, "run_times": {"this_property": ["HSE06 single point (108 atoms, 4 k-points, spin-polarised): 3.4 min on 16 vCPUs (AMD EPYC).", "HSE06 DFPT permittivity and Born charges with their ground state (108 atoms, 4 k-points, further k-points of its own for the field's response, spin-polarised): 29 min on 32 vCPUs (AMD EPYC).", "Together these used 17 vCPU-hours."]}}